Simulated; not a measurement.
{"formula": "CsLiLa2Te4", "space_group": "Cmcm", "property": "relaxed structure and formation energy", "method": {"name": "r²SCAN+rVV10", "program": "dft"}, "notes": ["The values with spin–orbit coupling rest on a further run, with no atom moved. All the others leave it out.", "The hull is built from a list of measured and predicted phases of these elements, in the same method. Most of those were relaxed by a learned potential and then loosely by DFT, which in a few left the potential's cell as it was.", "A label such as Te1 counts that element's sites, in the structure's order.", "Our list of phases has no other structure of this formula, so none was compared.", "The gap in r²SCAN+rVV10 is typically 20 to 30% too narrow, by our tests.", "With spin–orbit coupling a gap in r²SCAN+rVV10 is usually too narrow, so it needn't be nearer the real one than the gap without."], "structure": {"cell": {"a": 4.695, "b": 15.762, "c": 16.165}, "sites": [["Cs", "4c", 0, 0.1086, 0.25], ["Li", "4c", 0, 0.8341, 0.25], ["La", "8f", 0, 0.3663, 0.0607], ["Te", "4a", 0, 0, 0], ["Te", "4c", 0, 0.4236, 0.25], ["Te", "8f", 0, 0.263, 0.6095]], "relaxed_in": "r²SCAN+rVV10", "before_relaxation": {"source": "a guess, made by putting other elements into a known structure and scaling its cell", "space_group": "Cmcm", "cell": {"a": 4.772, "b": 16.112, "c": 16.204}, "sites": [["Cs", "4c", 0, 0.1043, 0.25], ["Li", "4c", 0, 0.8288, 0.25], ["La", "8f", 0, 0.3662, 0.0588], ["Te", "4a", 0, 0, 0], ["Te", "4c", 0, 0.4107, 0.25], ["Te", "8f", 0, 0.2554, 0.6051]]}}, "values": {"formation_energy_eV_per_atom": -1.688, "energy_above_hull_meV_per_atom": 1, "cohesive_energy_eV_per_atom": 4.3, "band_gap_eV": 1.53, "gap_is_direct": false, "least_direct_gap_eV": 1.56, "density_g_per_cm3": 5.15, "volume_Å3_per_atom": 37.38, "magnetic_order": "none", "formation_energy_with_spin_orbit_eV_per_atom": -1.683, "band_gap_with_spin_orbit_eV": 1.31, "least_direct_gap_with_spin_orbit_eV": 1.48, "dimensions_of_bonding": 3, "is_polar": false, "nearest_neighbours_Å": {"Li–Te": 2.74, "La–Te": 3.19, "Cs–Te": 3.74}, "neighbours": {"Cs": "8 Te (2 at 3.74, 4 at 3.84 and 2 at 4.39 Å) and 3 Li (2 at 4.26 and 1 at 4.33 Å) [1 more Te at 4.97 Å]", "Li": "4 Te at 2.74 Å [LiTe₄ tetrahedron, angles 107 to 118°]", "La": "6 Te at 3.19 to 3.30 Å [LaTe₆ octahedron, angles 84 to 96°]", "Te1": "4 La at 3.30 Å and 2 Cs at 4.39 Å", "Te2": "2 Li at 2.74 Å (118° apart), 2 La at 3.19 Å and 2 Cs at 3.74 Å", "Te3": "1 Li at 2.74 Å, 3 La (1 at 3.20 and 2 at 3.21 Å) and 2 Cs at 3.84 Å"}, "shortest_distances_of_other_pairs_Å": {"Li–La": 3.89}, "lowest_mixture_of_other_formulas": [{"formula": "CsLaTe2", "space_group": "R-3m", "share_of_atoms": 0.5, "formation_energy_eV_per_atom": -1.759, "structure_is_by_analogy": true}, {"formula": "La2Te3", "space_group": "Pnma", "share_of_atoms": 0.312, "formation_energy_eV_per_atom": -1.885, "structure_is_by_analogy": true}, {"formula": "Li2Te", "space_group": "Fm-3m", "share_of_atoms": 0.188, "formation_energy_eV_per_atom": -1.178, "structure_is_from": "the Materials Project"}], "energy_above_that_mixture_meV_per_atom": 1}, "notes_on_the_results": {"notes": ["DFT reaches this structure both by itself and after a learned potential has taken the relaxation's first steps. No distortion of lower symmetry was looked for, except any that an order of spins or orbitals brings, so the crystal may be unstable against one.", "Through its 4 Te, Li shares edges with 4 La, and corners with 2 Li (Li–Te–Li 118°) and 2 La. Through its 6 Te, La shares edges with 2 Li and 5 La, and corners with 1 Li and 3 La (La–Te–La 147 to 180°). That count leaves out Cs.", "The formation energy is relative to bcc Cs, bcc Li, double hcp La and trigonal Te.", "No moments survive from a start with parallel spins.", "The band gap is indirect, from a point near k = (0, 1, 0.33) to the zone-boundary point k = (0, 1, 0). At their nearest, the two edges' k-points lie 0.13 Å⁻¹ apart. The least direct gap lies at a point near k = (0, 1, 0.31). Here k is in the reciprocal axes of the conventional cell."], "on_the_method": {"known_error": "On compounds with a large volume per atom in our tests, it missed measured formation enthalpies by 0.06 eV per atom and volumes by 1.7% on average. Its competing phases and elements may have used any of our builds. Put on one zero, their energies agreed within 0.13 meV per atom in nine of ten, but about one magnetic run in fifty ended in another state."}}, "run_times": {"relaxation_and_ground_state": ["The learned potential PET-MAD, first guess at the structure, which DFT may not use (16 atoms): 8 s on 4 vCPUs (AMD EPYC).", "r²SCAN+rVV10 single point, 3 runs (16 atoms): from 20 s (12 k-points) to 42 s (20 k-points, spin-polarised) on 4 vCPUs (Intel Xeon), summing to 1.7 min.", "r²SCAN+rVV10 relaxation, 3 runs (16 atoms): from 8 s (12 k-points, 5 steps) to 35 s (80 k-points, 2 steps) on 16 vCPUs (Intel Xeon), summing to 70 s.", "r²SCAN+rVV10 single point with band energies, 2 runs (16 atoms, 20 k-points): 8 s (bands at 13 k-points) and 23 s (bands at 28 k-points) on 16 vCPUs (Intel Xeon).", "r²SCAN+rVV10 single point with band energies (16 atoms, 20 k-points, bands at 7 k-points): 35 s on 4 vCPUs (Intel Xeon).", "r²SCAN+rVV10+SOC single point with band energies, 2 runs (16 atoms, 12 k-points): 21 s (bands at 12 k-points) and 32 s (with a search for the band edges over many further k-points) on 16 vCPUs (Intel Xeon).", "Together these used 51 vCPU-minutes."]}}